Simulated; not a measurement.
{"material": "amorphous Ge₂₃In₁₀Te₆₇", "family": "selector and phase-change alloys", "design": {"base": "Te", "second": "Ge", "second_percent": 23, "third": "In", "third_percent": 10, "fourth": null, "fourth_percent": 0}, "nominal_atomic_percent": {"Ge": 23.0, "In": 10.0, "Te": 67.0}, "method": "One cell of this glass, which learned potentials quenched from the melt and DFT then relaxed. One cell's values scatter about the glass's. The melts were cooled under a load, which was chosen to bring six trial glasses near their measured densities. So fast a quench leaves more disorder than a real glass has, and the composition may really crystallise or unmix. VASP then calculated the cells in r²SCAN+rVV10 at one k-point, without spin. A cell counts as relaxed if no force is over 0.15 eV/Å. A learned potential proposes how the ions follow a strain or a field, and directions in which it slides are pinned. That can leave one cell's modulus a fifth too high. The moduli are Voigt's averages, an upper bound. Neighbours are counted within 0.4 Å of the sum of their covalent radii but not across four-membered rings, and their means are over the atoms. The mean bond length averages each kind of bond's median. The formation energy is from the elements' crystals and molecules, whose runs had their own cutoff and k-meshes, with no correction. The electrons' responses are plain r²SCAN's. The spectrum is of independent electrons on a finer mesh, with the empty bands raised by HSE06's shift. Tauc's line is fitted where α is 100,000 to 400,000 per cm. The index is at 1550 nm, from that spectrum alone. The index leaves out the defects' absorption, below the Tauc gap or under 0.25 eV in r²SCAN. A nearly gapless cell's index can be a fifth from the others'.", "check_against_measurements": {"summary": "Against measurements on chalcogenide films and glasses, this method's mean error, and its root-mean-square error in a change, were: density 3% low and 4% (32 cases, and 1 with no value); Young's modulus 14% low and 20% (32 cases); index 7% high and 11% (18 cases); dielectric constant κ 4% high and 24% (8 cases, and 2 with no value); Tauc gap 22% low and 29% (27 cases). Over amorphous materials of all sorts, they were 1% high and 2% for 50 bond lengths, and 1% high and 13% for 53 coordination numbers. Between like materials the Tauc gap did no better than predicting no change. There were too few cases to judge dielectric constant κ. No formation energy or thermal conductivity was compared.", "properties": {"density": {"bar": "met", "least_change_taken_as_resolved": "10%"}, "Young's modulus": {"bar": "missed, with an error in a change of 20%, against a bar of 13% and 44% for predicting no change", "least_change_taken_as_resolved": "22%"}, "refractive index": {"bar": "missed, with an error in a change of 11%, against a bar of 3.5% and 22% for predicting no change", "least_change_taken_as_resolved": "13%"}, "mean bond length": {"bar": "missed, with an error in a change of 2.7% among films, against a bar of 2% and 22% for predicting no change", "least_change_taken_as_resolved": "4%"}, "mean coordination number": {"bar": "missed, with an error in a change of 13% (15% among films), against a bar of 10% and 69% for predicting no change", "least_change_taken_as_resolved": "17%"}}, "failed": {"Tauc gap, between like materials": "an error in a change of 29%, against a bar of 9% and 24% for predicting no change"}}, "atoms_in_the_cell": {"Ge": 23, "In": 10, "Te": 67}, "density_g_per_cm3": 5.529, "youngs_modulus_gpa": 22.636, "mean_coordination": 2.82, "mean_bond_length_angstrom": 2.751, "formation_energy_ev_per_atom": -0.031, "bulk_modulus_gpa": 18.658, "shear_modulus_gpa": 8.721, "failures": [], "structure_from_the_learned_potential": {"cubic_cell_side_angstrom": 14.921, "positions_angstrom": {"Ge": [[5.826, 13.58, 1.602], [2.772, 0.92, 2.265], [10.937, 10.302, 3.332], [11.593, 4.745, 1.428], [9.912, 12.607, 1.03], [2.475, 12.109, 2.29], [8.645, 4.739, 12.26], [1.664, 8.544, 3.023], [13.833, 7.99, 0.662], [11.435, 6.652, 4.923], [9.631, 9.388, 6.693], [3.486, 12.75, 9.935], [4.541, 3.231, 4.473], [3.267, 8.891, 11.856], [2.224, 2.21, 9.148], [12.287, 13.688, 12.441], [7.646, 12.001, 8.837], [4.188, 9.806, 6.402], [5.502, 7.064, 13.817], [7.695, 7.961, 3.861], [11.66, 1.196, 0.676], [5.555, 10.126, 14.826], [11.997, 6.614, 11.892]], "In": [[1.166, 6.383, 10.598], [0.488, 9.551, 8.916], [7.571, 2.014, 1.34], [9.774, 14.522, 9.599], [11.619, 11.099, 9.071], [8.84, 8.01, 10.231], [14.74, 13.885, 9.258], [4.244, 4.319, 11.424], [11.033, 1.43, 3.609], [9.827, 3.908, 9.011]], "Te": [[5.104, 12.554, 11.99], [11.207, 8.885, 1.039], [9.701, 7.666, 12.867], [12.407, 0.362, 10.329], [8.042, 0.903, 5.974], [3.142, 11.242, 13.509], [1.043, 10.278, 1.139], [11.36, 3.917, 6.671], [3.915, 6.733, 9.97], [2.147, 4.383, 4.375], [13.113, 5.64, 14.37], [0.277, 2.579, 10.853], [3.141, 13.937, 0.491], [6.026, 4.572, 13.598], [12.266, 12.536, 2.779], [8.421, 10.636, 4.005], [12.995, 3.46, 3.155], [14.484, 6.913, 3.043], [14.018, 11.701, 7.662], [11.323, 8.302, 8.855], [1.73, 10.013, 5.207], [8.017, 1.638, 8.767], [0.306, 0.572, 3.022], [12.433, 11.35, 0.117], [6.52, 4.125, 2.939], [5.197, 7.607, 4.871], [7.605, 5.491, 9.717], [8.949, 3.302, 4.958], [8.287, 1.92, 12.022], [3.423, 2.816, 0.651], [14.41, 14.192, 13.927], [1.402, 13.605, 11.479], [10.248, 14.462, 13.96], [14.499, 5.304, 8.575], [11.381, 3.986, 11.308], [12.199, 11.197, 11.843], [8.726, 14.78, 2.769], [4.035, 7.55, 2.304], [4.441, 1.746, 10.363], [1.166, 13.147, 4.294], [1.563, 4.406, 12.592], [5.53, 13.508, 8.173], [5.196, 12.225, 5.603], [2.596, 4.338, 7.619], [1.498, 4.568, 1.655], [0.343, 7.511, 6.992], [4.911, 11.215, 2.719], [12.248, 9.288, 5.258], [12.378, 14.767, 5.563], [6.356, 1.069, 13.897], [8.906, 6.854, 6.105], [8.356, 12.732, 11.209], [7.19, 12.202, 14.665], [0.163, 8.776, 11.591], [3.26, 10.245, 9.138], [6.954, 7.879, 0.927], [2.9, 7.208, 14.118], [1.415, 0.4, 7.427], [13.757, 1.951, 14.124], [6.103, 9.052, 12.245], [10.003, 6.48, 2.546], [4.389, 0.657, 4.277], [5.256, 3.671, 6.919], [13.516, 2.029, 6.953], [9.83, 12.647, 7.392], [7.122, 9.498, 8.441], [9.956, 3.235, 0.042]]}}, "structure_relaxed_by_dft": {"cubic_cell_side_angstrom": 15.058, "positions_angstrom": {"Ge": [[6.064, 13.591, 1.469], [2.833, 0.849, 2.148], [11.022, 10.502, 3.478], [11.643, 4.754, 1.583], [10.307, 12.598, 1.047], [2.613, 12.093, 2.28], [8.65, 4.747, 12.473], [1.681, 8.587, 3.069], [13.977, 8.023, 0.765], [11.466, 6.668, 5.064], [9.84, 9.492, 6.848], [3.668, 12.915, 10.123], [4.601, 3.252, 4.428], [3.281, 8.982, 11.947], [2.14, 2.362, 9.111], [12.417, 13.791, 12.531], [7.747, 12.112, 8.952], [4.306, 9.809, 6.468], [5.46, 7.062, 13.961], [7.822, 8.053, 3.977], [11.738, 1.175, 0.735], [5.536, 10.075, 15.011], [12.09, 6.542, 12.157]], "In": [[0.88, 6.505, 10.752], [0.605, 9.801, 9.016], [7.65, 2.03, 1.412], [9.887, 14.682, 9.557], [11.814, 11.427, 9.133], [9.137, 8.104, 10.353], [14.942, 14.138, 9.052], [4.053, 4.379, 11.513], [11.1, 1.393, 3.632], [9.852, 3.936, 9.185]], "Te": [[5.263, 12.612, 12.199], [11.371, 9.109, 1.129], [9.844, 7.748, 13.035], [12.534, 0.304, 10.364], [8.036, 1.06, 6.054], [3.124, 11.364, 13.394], [1.03, 10.321, 1.165], [11.395, 3.914, 6.831], [3.665, 6.817, 10.055], [2.281, 4.538, 4.315], [13.169, 5.683, 14.644], [0.161, 2.634, 10.817], [3.294, 13.903, 0.452], [5.909, 4.572, 13.604], [12.206, 12.833, 3.191], [8.502, 10.726, 4.193], [13.123, 3.432, 3.234], [14.664, 6.909, 3.12], [14.234, 11.849, 7.596], [11.56, 8.521, 8.918], [1.879, 10.123, 5.226], [8.038, 1.666, 8.862], [0.38, 0.454, 2.863], [12.598, 11.364, 0.047], [6.647, 4.202, 3.013], [5.222, 7.734, 4.824], [7.72, 5.617, 9.929], [9.089, 3.446, 5.046], [8.353, 1.926, 12.26], [3.491, 2.809, 0.598], [14.489, 14.268, 14.094], [1.438, 13.815, 11.296], [10.399, 14.54, 14.132], [14.59, 5.506, 8.533], [11.352, 3.896, 11.544], [12.14, 11.295, 11.911], [8.746, 14.924, 2.85], [4.025, 7.657, 2.251], [4.338, 1.848, 10.384], [1.3, 13.266, 4.232], [1.352, 4.422, 12.64], [5.595, 13.529, 8.125], [5.273, 12.235, 5.57], [2.618, 4.556, 7.676], [1.55, 4.529, 1.615], [0.468, 7.749, 7.058], [5.11, 11.28, 2.714], [12.336, 9.294, 5.338], [12.475, 14.834, 5.563], [6.393, 1.067, 14.13], [8.973, 7.004, 6.285], [8.456, 12.983, 11.29], [7.354, 12.005, 14.794], [0.153, 9.024, 11.703], [3.419, 10.379, 9.355], [6.961, 7.827, 0.89], [2.863, 7.323, 14.24], [1.427, 0.641, 7.233], [13.836, 1.863, 14.296], [6.073, 9.013, 12.342], [10.044, 6.502, 2.681], [4.425, 0.661, 4.198], [5.161, 3.505, 6.965], [13.614, 2.049, 7.037], [9.837, 12.815, 7.379], [7.292, 9.567, 8.657], [10.038, 3.24, 0.113]]}}, "run_times": ["melt and quench on a learned NEP in LAMMPS, and an anneal on PET-MAD-S 1.6, 6 runs (100 atoms): 621 to 701 s each on 4 vCPUs (Intel Xeon).", "r²SCAN+rVV10 relaxation in VASP, 6 runs (100 atoms): 610 to 2,124 s each on 16 vCPUs (AMD EPYC).", "r²SCAN response to a field in VASP, with no result, 3 runs: 103 to 8,593 s each on 16 vCPUs (AMD EPYC, Intel Xeon).", "r²SCAN+rVV10 elastic constants in VASP, 6 runs (100 atoms): 938 to 1,792 s each on 16 vCPUs (AMD EPYC, Intel Xeon).", "HSE06 levels in VASP, 4 runs (100 atoms): 160 to 241 s each on 16 vCPUs (AMD EPYC).", "r²SCAN optical spectrum in VASP, 4 runs (100 atoms): 527 to 863 s each on 16 vCPUs (AMD EPYC, Intel Xeon).", "r²SCAN response to a field in VASP (100 atoms): 2,867 s on 16 vCPUs (AMD EPYC).", "r²SCAN+rVV10 force constants in VASP (100 atoms): 637 s on 16 vCPUs (AMD EPYC)."]}